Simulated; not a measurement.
{"formula": "BaPd4F12", "space_group": "Im-3m", "property": "band gap", "method": {"name": "HSE06, without phonons or spin–orbit coupling", "program": "dft", "known_error": "In our tests HSE06 left no gap in two magnets that are measured to have one of about 1 eV or more."}, "notes": ["The calculation keeps the crystal's symmetry, so it could miss a gap that needs orbitals or charges to order, or atoms to pair.", "Spin–orbit coupling, which is left out, can open a gap in a partly filled 4d or 5d shell.", "The remaining notes are on the crystal's structure and ground state.", "Without a U, r²SCAN can turn an insulating oxide or halide with moments into a metal.", "r²SCAN can give a metal moments that are too large, or that the real one lacks, and can choose the wrong order."], "caution": "The crystal's structure or ground state is in some doubt; see the notes after the results.", "structure": {"cell": {"a": 8.28}, "sites": [["Ba", "2a", 0, 0, 0], ["Pd", "8c", 0.25, 0.25, 0.25], ["F", "24h", 0, 0.2372, 0.2372]], "relaxed_in": "r²SCAN", "starting_structure": "a calculated one from the Open Quantum Materials Database"}, "values": {"band_gap_eV": 0.0, "sizes_of_the_largest_moments_within_atomic_spheres_μB": {"Pd": 0.98}}, "ground_state": {"method": "r²SCAN", "program": "dft", "energy_above_hull_meV_per_atom": 75, "band_gap_eV": 0.0, "magnetic_order": "antiferromagnetic"}, "notes_on_the_results": {"notes": ["The remaining notes are on the crystal's structure and ground state.", "In its magnetic order, a distortion strains the crystal by up to 1.8% and shifts atoms by up to 0.02 Å, which is averaged out in the structure that is given."]}, "run_times": {"this_property": ["HSE06 single point with band energies (17 atoms, 4×4×4 k-mesh, bands at 4 k-points, spin-polarised): 1.7 min on 16 vCPUs (AMD EPYC).", "HSE06 single point with band energies (17 atoms, 4×4×4 k-mesh, bands at 5 k-points, spin-polarised): 66 s on 32 vCPUs (AMD EPYC).", "PBEsol+U single point (17 atoms, 2×2×2 k-mesh, spin-polarised): 15 s on 4 vCPUs (AMD EPYC).", "PBEsol+U search for the lowest filling of the orbitals (17 atoms, 2×2×2 k-mesh, spin-polarised, light settings): 52 s on 4 vCPUs (AMD EPYC).", "PBEsol+U single point (17 atoms, 2×2×2 k-mesh, spin-polarised): 9 s on 4 vCPUs (AMD EPYC).", "Together these used 67 vCPU-minutes."]}}